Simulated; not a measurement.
{"material": "amorphous SmYO₃ on 4H-SiC", "family": "amorphous insulators on GaN and silicon carbide", "design": {"channel": "4H-SiC", "host": "Y", "guest": "Sm", "share": 0.5, "nitrogen": 0}, "what": "one periodic stack of partly crystallised SmYO₃ and 4H-SiC(0001), with two interfaces", "formula": "Sm18Y18C120H24O66Si120", "method": "Quenched from the melt with the learned potential PET-MAD, and partly relaxed in r²SCAN (our DFT code) with the channel's inner planes held. The barriers use this stack's line-up, HSE06 edges for the channel, and dielectric-dependent PBE0 edges for the vibrating glass. The channel is two mirrored halves, whose backs are capped with hydrogen and face each other across a gap.", "check_against_measurements": {"summary": "Barriers for holes were compared with 18 photoemission values from three groups, mostly of simple oxides on GaN. A change of insulator within one group's values was 0.63 eV off, against 1.03 eV for predicting no change, but among the metal oxides alone it was hardly better than predicting no change. Barriers for electrons failed the same check (1.6 eV off, no better than no change), and oxynitrides, the interface's own dipole and the other properties are unchecked.", "properties": {"barrier for holes": {"bar": "missed, with an error in a change of 0.63 eV, where 0.5 was allowed and predicting no change gives 1.03", "least_change_taken_as_resolved": "0.65 eV"}}, "failed": {"barrier for electrons": "an error in a change of 1.63 eV, against a bar of 0.50 and 1.60 for predicting no change"}}, "known_limit": "Against 12 measured cases on GaN and SiC, ten of this method's conduction edges were within about 0.8 eV, as often high as low. MgO's was about 3 eV too low, and that of an oxide of Al and Ti 1.5 eV too high. So a change in the barrier for electrons between insulators was no better than predicting none. Where our DFT code holds a lanthanide's 4f shell in the core, it uses pslibrary's PAW files with an added f projector. That projector was set by agreement with VASP, so a repeat in VASP isn't wholly independent.", "caveats": ["The learned potential treated Sm as Y. DFT has Sm with its 4f shell in the core, so the edges leave out any 4f levels.", "By our own rule, a cell is partly crystallised if its cations' strongest Bragg peak is over half a perfect crystal's. Glassy ones have 0.15 to 0.4 of it, and some lie between.", "The hybrid's gaps of these glasses can miss those of real films by about 2 eV either way. Silica's is 9.9 eV against a measured 8.9 (Afanas'ev and Stesmans, 2000), and MgO's barriers on GaN are 2.3 eV for holes and 0.1 for electrons, against a measured 1.2 and 2.8 (Supardan and colleagues, 2019)."], "caution": "Some of these results are doubtful; see the notes after them.", "quench_ps": 13.8, "partly_crystallised": true, "strongest_bragg_peak_of_the_cations": 0.647, "barriers_ev": {"electrons": -0.357, "holes": 2.649}, "r2scan_gap_at_one_k_point_ev": 0.178, "largest_force_left_ev_angstrom": 0.515, "structure_from_learned_potential": {"lattice_angstrom": [[9.228, 5.328, 0.0], [-9.228, 5.328, 0.0], [0.0, 0.0, 45.186]], "sites_fractional": [["Si", 0.9996, 0.501, 0.6063], ["Si", 0.1651, 0.8317, 0.6061], ["Si", 0.0037, 0.0013, 0.6078], ["Si", 0.1682, 0.3385, 0.6079], ["Si", 0.3326, 0.6692, 0.6058], ["Si", 0.333, 0.1678, 0.6051], ["Si", 0.4985, 0.5031, 0.606], ["Si", 0.6658, 0.834, 0.6071], ["Si", 0.497, 0.9995, 0.6077], ["Si", 0.6614, 0.3325, 0.6074], ["Si", 0.8335, 0.6681, 0.6061], ["Si", 0.8348, 0.1672, 0.6071], ["C", 0.1653, 0.666, 0.5916], ["C", 0.3328, 0.0002, 0.5923], ["C", 0.1661, 0.1697, 0.5931], ["C", 0.3318, 0.5018, 0.5921], ["C", 0.5006, 0.8357, 0.5925], ["C", 0.4991, 0.3351, 0.5921], ["C", 0.6669, 0.6691, 0.5921], ["C", 0.835, 0.0001, 0.5933], ["C", 0.6655, 0.1667, 0.5935], ["C", 0.8306, 0.4985, 0.5927], ["C", 0.0, 0.8352, 0.5922], ["C", 0.0004, 0.3339, 0.5926], ["Si", 0.1662, 0.6663, 0.5506], ["Si", 0.3335, 0.0004, 0.5508], ["Si", 0.1668, 0.1672, 0.5512], ["Si", 0.3326, 0.5001, 0.5509], ["Si", 0.5003, 0.8339, 0.551], ["Si", 0.4997, 0.3332, 0.5507], ["Si", 0.6668, 0.6674, 0.5509], ["Si", 0.8337, 0.9998, 0.5514], ["Si", 0.6664, 0.1666, 0.5515], ["Si", 0.8326, 0.4994, 0.5511], ["Si", 0.9998, 0.8338, 0.5509], ["Si", 0.0003, 0.3334, 0.5511], ["C", 0.1667, 0.5, 0.5369], ["C", 0.3333, 0.8333, 0.5369], ["C", 0.1667, 1.0, 0.5369], ["C", 0.3333, 0.3333, 0.5369], ["C", 0.5, 0.6667, 0.5369], ["C", 0.5, 0.1667, 0.5369], ["C", 0.6667, 0.5, 0.5369], ["C", 0.8333, 0.8333, 0.5369], ["C", 0.6667, 1.0, 0.5369], ["C", 0.8333, 0.3333, 0.5369], ["C", 0.0, 0.6667, 0.5369], ["C", 0.0, 0.1667, 0.5369], ["Si", 0.1667, 0.5, 0.495], ["Si", 0.3333, 0.8333, 0.495], ["Si", 0.1667, 1.0, 0.495], ["Si", 0.3333, 0.3333, 0.495], ["Si", 0.5, 0.6667, 0.495], ["Si", 0.5, 0.1667, 0.495], ["Si", 0.6667, 0.5, 0.495], ["Si", 0.8333, 0.8333, 0.495], ["Si", 0.6667, 1.0, 0.495], ["Si", 0.8333, 0.3333, 0.495], ["Si", 0.0, 0.6667, 0.495], ["Si", 0.0, 0.1667, 0.495], ["C", 0.1667, 0.6667, 0.4811], ["C", 0.3333, 0.0, 0.4811], ["C", 0.1667, 0.1667, 0.4811], ["C", 0.3333, 0.5, 0.4811], ["C", 0.5, 0.8333, 0.4811], ["C", 0.5, 0.3333, 0.4811], ["C", 0.6667, 0.6667, 0.4811], ["C", 0.8333, 0.0, 0.4811], ["C", 0.6667, 0.1667, 0.4811], ["C", 0.8333, 0.5, 0.4811], ["C", 0.0, 0.8333, 0.4811], ["C", 0.0, 0.3333, 0.4811], ["Si", 0.1667, 0.6667, 0.4393], ["Si", 0.3333, 0.0, 0.4393], ["Si", 0.1667, 0.1667, 0.4393], ["Si", 0.3333, 0.5, 0.4393], ["Si", 0.5, 0.8333, 0.4393], ["Si", 0.5, 0.3333, 0.4393], ["Si", 0.6667, 0.6667, 0.4393], ["Si", 0.8333, 0.0, 0.4393], ["Si", 0.6667, 0.1667, 0.4393], ["Si", 0.8333, 0.5, 0.4393], ["Si", 0.0, 0.8333, 0.4393], ["Si", 0.0, 0.3333, 0.4393], ["C", 1.0, 0.5, 0.4255], ["C", 0.1667, 0.8333, 0.4255], ["C", 0.0, 0.0, 0.4255], ["C", 0.1667, 0.3333, 0.4255], ["C", 0.3333, 0.6667, 0.4255], ["C", 0.3333, 0.1667, 0.4255], ["C", 0.5, 0.5, 0.4255], ["C", 0.6667, 0.8333, 0.4255], ["C", 0.5, 1.0, 0.4255], ["C", 0.6667, 0.3333, 0.4255], ["C", 0.8333, 0.6667, 0.4255], ["C", 0.8333, 0.1667, 0.4255], ["Si", 1.0, 0.5, 0.3836], ["Si", 0.1667, 0.8333, 0.3836], ["Si", 0.0, 0.0, 0.3836], ["Si", 0.1667, 0.3333, 0.3836], ["Si", 0.3333, 0.6667, 0.3836], ["Si", 0.3333, 0.1667, 0.3836], ["Si", 0.5, 0.5, 0.3836], ["Si", 0.6667, 0.8333, 0.3836], ["Si", 0.5, 1.0, 0.3836], ["Si", 0.6667, 0.3333, 0.3836], ["Si", 0.8333, 0.6667, 0.3836], ["Si", 0.8333, 0.1667, 0.3836], ["C", 0.1667, 0.6667, 0.3696], ["C", 0.3333, 0.0, 0.3696], ["C", 0.1667, 0.1667, 0.3696], ["C", 0.3333, 0.5, 0.3696], ["C", 0.5, 0.8333, 0.3696], ["C", 0.5, 0.3333, 0.3696], ["C", 0.6667, 0.6667, 0.3696], ["C", 0.8333, 0.0, 0.3696], ["C", 0.6667, 0.1667, 0.3696], ["C", 0.8333, 0.5, 0.3696], ["C", 0.0, 0.8333, 0.3696], ["C", 0.0, 0.3333, 0.3696], ["H", 0.1667, 0.6667, 0.3459], ["H", 0.3333, 0.0, 0.3459], ["H", 0.1667, 0.1667, 0.3459], ["H", 0.3333, 0.5, 0.3459], ["H", 0.5, 0.8333, 0.3459], ["H", 0.5, 0.3333, 0.3459], ["H", 0.6667, 0.6667, 0.3459], ["H", 0.8333, 0.0, 0.3459], ["H", 0.6667, 0.1667, 0.3459], ["H", 0.8333, 0.5, 0.3459], ["H", 0.0, 0.8333, 0.3459], ["H", 0.0, 0.3333, 0.3459], ["Si", 0.9963, 0.5012, 0.9987], ["Si", 0.1692, 0.8322, 0.9989], ["Si", 0.0028, 0.0006, 0.9997], ["Si", 0.1636, 0.3343, 0.0005], ["Si", 0.3335, 0.6649, 0.9997], ["Si", 0.3328, 0.1666, 0.0001], ["Si", 0.501, 0.5002, 0.9984], ["Si", 0.6708, 0.8366, 0.9978], ["Si", 0.4983, 0.9957, 0.9999], ["Si", 0.6631, 0.3285, 0.9985], ["Si", 0.8362, 0.6712, 0.9997], ["Si", 0.832, 0.1678, 0.9988], ["C", 0.1664, 0.665, 0.0134], ["C", 0.3337, 0.0003, 0.0136], ["C", 0.1669, 0.1681, 0.0137], ["C", 0.3342, 0.4987, 0.0134], ["C", 0.5012, 0.8313, 0.0134], ["C", 0.5, 0.3337, 0.0132], ["C", 0.6666, 0.6676, 0.0126], ["C", 0.8356, 0.0016, 0.0131], ["C", 0.6647, 0.1648, 0.0133], ["C", 0.8294, 0.499, 0.0128], ["C", 0.0028, 0.8347, 0.0138], ["C", 0.9979, 0.3349, 0.0136], ["Si", 0.1665, 0.6663, 0.0553], ["Si", 0.3333, 0.9999, 0.0555], ["Si", 0.1665, 0.1668, 0.0557], ["Si", 0.3338, 0.4999, 0.0555], ["Si", 0.5004, 0.833, 0.0553], ["Si", 0.5003, 0.3337, 0.0554], ["Si", 0.6664, 0.6669, 0.055], ["Si", 0.8335, 0.0001, 0.0551], ["Si", 0.6664, 0.1665, 0.0553], ["Si", 0.8324, 0.4996, 0.0551], ["Si", 0.0005, 0.8335, 0.0555], ["Si", 0.9995, 0.3337, 0.0554], ["C", 0.1667, 0.5, 0.0695], ["C", 0.3333, 0.8333, 0.0695], ["C", 0.1667, 1.0, 0.0695], ["C", 0.3333, 0.3333, 0.0695], ["C", 0.5, 0.6667, 0.0695], ["C", 0.5, 0.1667, 0.0695], ["C", 0.6667, 0.5, 0.0695], ["C", 0.8333, 0.8333, 0.0695], ["C", 0.6667, 1.0, 0.0695], ["C", 0.8333, 0.3333, 0.0695], ["C", 0.0, 0.6667, 0.0695], ["C", 0.0, 0.1667, 0.0695], ["Si", 0.1667, 0.5, 0.1114], ["Si", 0.3333, 0.8333, 0.1114], ["Si", 0.1667, 1.0, 0.1114], ["Si", 0.3333, 0.3333, 0.1114], ["Si", 0.5, 0.6667, 0.1114], ["Si", 0.5, 0.1667, 0.1114], ["Si", 0.6667, 0.5, 0.1114], ["Si", 0.8333, 0.8333, 0.1114], ["Si", 0.6667, 1.0, 0.1114], ["Si", 0.8333, 0.3333, 0.1114], ["Si", 0.0, 0.6667, 0.1114], ["Si", 0.0, 0.1667, 0.1114], ["C", 0.1667, 0.6667, 0.1254], ["C", 0.3333, 0.0, 0.1254], ["C", 0.1667, 0.1667, 0.1254], ["C", 0.3333, 0.5, 0.1254], ["C", 0.5, 0.8333, 0.1254], ["C", 0.5, 0.3333, 0.1254], ["C", 0.6667, 0.6667, 0.1254], ["C", 0.8333, 0.0, 0.1254], ["C", 0.6667, 0.1667, 0.1254], ["C", 0.8333, 0.5, 0.1254], ["C", 0.0, 0.8333, 0.1254], ["C", 0.0, 0.3333, 0.1254], ["Si", 0.1667, 0.6667, 0.1672], ["Si", 0.3333, 0.0, 0.1672], ["Si", 0.1667, 0.1667, 0.1672], ["Si", 0.3333, 0.5, 0.1672], ["Si", 0.5, 0.8333, 0.1672], ["Si", 0.5, 0.3333, 0.1672], ["Si", 0.6667, 0.6667, 0.1672], ["Si", 0.8333, 0.0, 0.1672], ["Si", 0.6667, 0.1667, 0.1672], ["Si", 0.8333, 0.5, 0.1672], ["Si", 0.0, 0.8333, 0.1672], ["Si", 0.0, 0.3333, 0.1672], ["C", 1.0, 0.5, 0.181], ["C", 0.1667, 0.8333, 0.181], ["C", 0.0, 0.0, 0.181], ["C", 0.1667, 0.3333, 0.181], ["C", 0.3333, 0.6667, 0.181], ["C", 0.3333, 0.1667, 0.181], ["C", 0.5, 0.5, 0.181], ["C", 0.6667, 0.8333, 0.181], ["C", 0.5, 1.0, 0.181], ["C", 0.6667, 0.3333, 0.181], ["C", 0.8333, 0.6667, 0.181], ["C", 0.8333, 0.1667, 0.181], ["Si", 1.0, 0.5, 0.2229], ["Si", 0.1667, 0.8333, 0.2229], ["Si", 0.0, 0.0, 0.2229], ["Si", 0.1667, 0.3333, 0.2229], ["Si", 0.3333, 0.6667, 0.2229], ["Si", 0.3333, 0.1667, 0.2229], ["Si", 0.5, 0.5, 0.2229], ["Si", 0.6667, 0.8333, 0.2229], ["Si", 0.5, 1.0, 0.2229], ["Si", 0.6667, 0.3333, 0.2229], ["Si", 0.8333, 0.6667, 0.2229], ["Si", 0.8333, 0.1667, 0.2229], ["C", 0.1667, 0.6667, 0.2368], ["C", 0.3333, 0.0, 0.2368], ["C", 0.1667, 0.1667, 0.2368], ["C", 0.3333, 0.5, 0.2368], ["C", 0.5, 0.8333, 0.2368], ["C", 0.5, 0.3333, 0.2368], ["C", 0.6667, 0.6667, 0.2368], ["C", 0.8333, 0.0, 0.2368], ["C", 0.6667, 0.1667, 0.2368], ["C", 0.8333, 0.5, 0.2368], ["C", 0.0, 0.8333, 0.2368], ["C", 0.0, 0.3333, 0.2368], ["H", 0.1667, 0.6667, 0.2605], ["H", 0.3333, 0.0, 0.2605], ["H", 0.1667, 0.1667, 0.2605], ["H", 0.3333, 0.5, 0.2605], ["H", 0.5, 0.8333, 0.2605], ["H", 0.5, 0.3333, 0.2605], ["H", 0.6667, 0.6667, 0.2605], ["H", 0.8333, 0.0, 0.2605], ["H", 0.6667, 0.1667, 0.2605], ["H", 0.8333, 0.5, 0.2605], ["H", 0.0, 0.8333, 0.2605], ["H", 0.0, 0.3333, 0.2605], ["Y", 0.4971, 0.827, 0.6748], ["O", 0.4504, 0.1248, 0.7326], ["Y", 0.3722, 0.6138, 0.746], ["O", 0.9342, 0.9447, 0.9028], ["O", 0.652, 0.0988, 0.7976], ["O", 0.1204, 0.3036, 0.9072], ["Sm", 0.4393, 0.8707, 0.8007], ["O", 0.8181, 0.831, 0.7917], ["O", 0.5014, 0.5072, 0.641], ["O", 0.6803, 0.3086, 0.8501], ["Sm", 0.1745, 0.5382, 0.6761], ["Y", 0.8901, 0.556, 0.8574], ["O", 0.8619, 0.0935, 0.8536], ["O", 0.8326, 0.1724, 0.963], ["Sm", 0.7919, 0.8296, 0.8674], ["Sm", 0.2124, 0.1994, 0.6741], ["O", 0.1474, 0.7023, 0.705], ["O", 0.6179, 0.8418, 0.8289], ["O", 0.5131, 0.3727, 0.7969], ["Y", 0.1508, 0.5162, 0.9346], ["O", 0.0688, 0.2552, 0.8046], ["Y", 0.4966, 0.3736, 0.8583], ["O", 0.8439, 0.6836, 0.9633], ["Sm", 0.5082, 0.3553, 0.7412], ["O", 0.2915, 0.3429, 0.7509], ["O", 0.4848, 0.9927, 0.6436], ["Sm", 0.8333, 0.0438, 0.8041], ["O", 0.0142, 0.0046, 0.963], ["O", 0.4636, 0.3403, 0.693], ["O", 0.9896, 0.5052, 0.9626], ["Y", 0.699, 0.3321, 0.7995], ["O", 0.4329, 0.8635, 0.7505], ["O", 0.6901, 0.5937, 0.8449], ["O", 0.6774, 0.845, 0.9616], ["O", 0.0373, 0.1398, 0.7021], ["O", 0.9791, 0.7619, 0.7457], ["O", 0.5905, 0.6183, 0.7518], ["Y", 0.0122, 0.7951, 0.7956], ["O", 0.0101, 0.8004, 0.8461], ["O", 0.0, 0.4958, 0.6422], ["Y", 0.9374, 0.1076, 0.9331], ["O", 0.5951, 0.7646, 0.891], ["O", 0.1627, 0.8242, 0.6409], ["O", 0.252, 0.0022, 0.9073], ["O", 0.3002, 0.6784, 0.9038], ["O", 0.0181, 0.0116, 0.6441], ["Sm", 0.701, 0.5069, 0.9355], ["O", 0.2829, 0.1735, 0.8441], ["O", 0.7253, 0.3477, 0.7514], ["O", 0.2279, 0.007, 0.6923], ["O", 0.6629, 0.8395, 0.6435], ["Y", 0.7948, 0.8281, 0.7399], ["O", 0.6644, 0.9015, 0.7103], ["Sm", 0.127, 0.5356, 0.8035], ["Y", 0.6378, 0.0764, 0.7397], ["O", 0.3811, 0.6371, 0.7974], ["O", 0.1605, 0.3372, 0.9636], ["O", 0.1747, 0.3451, 0.644], ["Sm", 0.4062, 0.6879, 0.8638], ["Y", 0.0246, 0.7843, 0.6777], ["Y", 0.5085, 0.8233, 0.9323], ["Sm", 0.4663, 0.1401, 0.6795], ["O", 0.3808, 0.6185, 0.6985], ["Sm", 0.0289, 0.8403, 0.9318], ["Y", 0.6427, 0.0801, 0.8601], ["Y", 0.2431, 0.9159, 0.7391], ["O", 0.4912, 0.9832, 0.9637], ["O", 0.8359, 0.6687, 0.6416], ["O", 0.9105, 0.5376, 0.8029], ["O", 0.5821, 0.0373, 0.9045], ["Sm", 0.2307, 0.9626, 0.8618], ["O", 0.6497, 0.3178, 0.9616], ["O", 0.8305, 0.7969, 0.6931], ["O", 0.1727, 0.8313, 0.9632], ["O", 0.4054, 0.9172, 0.8475], ["O", 0.1229, 0.4944, 0.7564], ["O", 0.8471, 0.0729, 0.7554], ["O", 0.3336, 0.1724, 0.9634], ["Sm", 0.2619, 0.2275, 0.7966], ["O", 0.0605, 0.4783, 0.8512], ["O", 0.5027, 0.3435, 0.9065], ["O", 0.8398, 0.1669, 0.6429], ["Sm", 0.0998, 0.2973, 0.8582], ["O", 0.6548, 0.1314, 0.6926], ["Y", 0.0535, 0.2672, 0.7414], ["Sm", 0.5966, 0.639, 0.804], ["Sm", 0.4677, 0.1186, 0.9319], ["O", 0.3345, 0.6562, 0.9632], ["O", 0.8236, 0.523, 0.6948], ["Sm", 0.9495, 0.5399, 0.7351], ["O", 0.5011, 0.4931, 0.9611], ["O", 0.6463, 0.3261, 0.6436], ["O", 0.9928, 0.3783, 0.7051], ["O", 0.1822, 0.0174, 0.7781], ["O", 0.3338, 0.6753, 0.6415], ["O", 0.2034, 0.7662, 0.7931], ["Sm", 0.8434, 0.0025, 0.6758], ["Y", 0.8224, 0.3346, 0.6726], ["O", 0.3489, 0.4638, 0.8519], ["Y", 0.6587, 0.5658, 0.6748], ["Y", 0.3191, 0.3226, 0.9348], ["O", 0.8759, 0.6238, 0.9021]]}, "structure_after_r2scan": {"lattice_angstrom": [[9.228, 5.328, 0.0], [-9.228, 5.328, 0.0], [0.0, 0.0, 45.186]], "sites_fractional": [["Si", 0.9942, 0.4952, 0.6054], ["Si", 0.1633, 0.8239, 0.6066], ["Si", 0.9996, 0.9976, 0.6082], ["Si", 0.1658, 0.3391, 0.6077], ["Si", 0.3336, 0.6667, 0.6052], ["Si", 0.3313, 0.1652, 0.5982], ["Si", 0.4957, 0.5006, 0.6065], ["Si", 0.6655, 0.8311, 0.6072], ["Si", 0.4993, 0.9972, 0.6075], ["Si", 0.663, 0.3309, 0.607], ["Si", 0.8331, 0.6646, 0.6066], ["Si", 0.8338, 0.1655, 0.6069], ["C", 0.164, 0.6614, 0.5917], ["C", 0.3311, 0.9966, 0.5931], ["C", 0.1643, 0.1675, 0.5937], ["C", 0.3315, 0.4994, 0.5919], ["C", 0.5011, 0.8341, 0.5924], ["C", 0.4984, 0.333, 0.5922], ["C", 0.6659, 0.6655, 0.5929], ["C", 0.8338, 0.9982, 0.5936], ["C", 0.6651, 0.1651, 0.5934], ["C", 0.8286, 0.497, 0.5922], ["C", 0.0003, 0.8327, 0.593], ["C", 0.9983, 0.331, 0.5922], ["Si", 0.1655, 0.665, 0.5506], ["Si", 0.3331, 0.9989, 0.5501], ["Si", 0.1655, 0.167, 0.5503], ["Si", 0.3327, 0.5003, 0.5507], ["Si", 0.5011, 0.8338, 0.5509], ["Si", 0.5005, 0.334, 0.5499], ["Si", 0.6665, 0.667, 0.5512], ["Si", 0.8331, 0.999, 0.5514], ["Si", 0.667, 0.1664, 0.5513], ["Si", 0.8324, 0.4991, 0.5508], ["Si", 0.9993, 0.8328, 0.5512], ["Si", 1.0, 0.3333, 0.5509], ["C", 0.1667, 0.5, 0.5369], ["C", 0.3333, 0.8333, 0.5369], ["C", 0.1667, 1.0, 0.5369], ["C", 0.3333, 0.3333, 0.5369], ["C", 0.5, 0.6667, 0.5369], ["C", 0.5, 0.1667, 0.5369], ["C", 0.6667, 0.5, 0.5369], ["C", 0.8333, 0.8333, 0.5369], ["C", 0.6667, 1.0, 0.5369], ["C", 0.8333, 0.3333, 0.5369], ["C", 0.0, 0.6667, 0.5369], ["C", 0.0, 0.1667, 0.5369], ["Si", 0.1667, 0.5, 0.495], ["Si", 0.3333, 0.8333, 0.495], ["Si", 0.1667, 1.0, 0.495], ["Si", 0.3333, 0.3333, 0.495], ["Si", 0.5, 0.6667, 0.495], ["Si", 0.5, 0.1667, 0.495], ["Si", 0.6667, 0.5, 0.495], ["Si", 0.8333, 0.8333, 0.495], ["Si", 0.6667, 1.0, 0.495], ["Si", 0.8333, 0.3333, 0.495], ["Si", 0.0, 0.6667, 0.495], ["Si", 0.0, 0.1667, 0.495], ["C", 0.1667, 0.6667, 0.4811], ["C", 0.3333, 0.0, 0.4811], ["C", 0.1667, 0.1667, 0.4811], ["C", 0.3333, 0.5, 0.4811], ["C", 0.5, 0.8333, 0.4811], ["C", 0.5, 0.3333, 0.4811], ["C", 0.6667, 0.6667, 0.4811], ["C", 0.8333, 0.0, 0.4811], ["C", 0.6667, 0.1667, 0.4811], ["C", 0.8333, 0.5, 0.4811], ["C", 0.0, 0.8333, 0.4811], ["C", 0.0, 0.3333, 0.4811], ["Si", 0.1667, 0.6667, 0.4393], ["Si", 0.3333, 0.0, 0.4393], ["Si", 0.1667, 0.1667, 0.4393], ["Si", 0.3333, 0.5, 0.4393], ["Si", 0.5, 0.8333, 0.4393], ["Si", 0.5, 0.3333, 0.4393], ["Si", 0.6667, 0.6667, 0.4393], ["Si", 0.8333, 0.0, 0.4393], ["Si", 0.6667, 0.1667, 0.4393], ["Si", 0.8333, 0.5, 0.4393], ["Si", 0.0, 0.8333, 0.4393], ["Si", 0.0, 0.3333, 0.4393], ["C", 1.0, 0.5, 0.4255], ["C", 0.1667, 0.8333, 0.4255], ["C", 0.0, 0.0, 0.4255], ["C", 0.1667, 0.3333, 0.4255], ["C", 0.3333, 0.6667, 0.4255], ["C", 0.3333, 0.1667, 0.4255], ["C", 0.5, 0.5, 0.4255], ["C", 0.6667, 0.8333, 0.4255], ["C", 0.5, 1.0, 0.4255], ["C", 0.6667, 0.3333, 0.4255], ["C", 0.8333, 0.6667, 0.4255], ["C", 0.8333, 0.1667, 0.4255], ["Si", 1.0, 0.5, 0.3836], ["Si", 0.1667, 0.8333, 0.3836], ["Si", 0.0, 0.0, 0.3836], ["Si", 0.1667, 0.3333, 0.3836], ["Si", 0.3333, 0.6667, 0.3836], ["Si", 0.3333, 0.1667, 0.3836], ["Si", 0.5, 0.5, 0.3836], ["Si", 0.6667, 0.8333, 0.3836], ["Si", 0.5, 1.0, 0.3836], ["Si", 0.6667, 0.3333, 0.3836], ["Si", 0.8333, 0.6667, 0.3836], ["Si", 0.8333, 0.1667, 0.3836], ["C", 0.1667, 0.6667, 0.3696], ["C", 0.3333, 0.0, 0.3696], ["C", 0.1667, 0.1667, 0.3696], ["C", 0.3333, 0.5, 0.3696], ["C", 0.5, 0.8333, 0.3696], ["C", 0.5, 0.3333, 0.3696], ["C", 0.6667, 0.6667, 0.3696], ["C", 0.8333, 0.0, 0.3696], ["C", 0.6667, 0.1667, 0.3696], ["C", 0.8333, 0.5, 0.3696], ["C", 0.0, 0.8333, 0.3696], ["C", 0.0, 0.3333, 0.3696], ["H", 0.1667, 0.6667, 0.3459], ["H", 0.3333, 0.0, 0.3459], ["H", 0.1667, 0.1667, 0.3459], ["H", 0.3333, 0.5, 0.3459], ["H", 0.5, 0.8333, 0.3459], ["H", 0.5, 0.3333, 0.3459], ["H", 0.6667, 0.6667, 0.3459], ["H", 0.8333, 0.0, 0.3459], ["H", 0.6667, 0.1667, 0.3459], ["H", 0.8333, 0.5, 0.3459], ["H", 0.0, 0.8333, 0.3459], ["H", 0.0, 0.3333, 0.3459], ["Si", 0.0004, 0.5041, 0.9996], ["Si", 0.1718, 0.8346, 0.0003], ["Si", 0.0057, 0.0049, 0.9993], ["Si", 0.17, 0.3359, 0.0014], ["Si", 0.3313, 0.6642, 0.0017], ["Si", 0.3387, 0.1671, 0.0017], ["Si", 0.4967, 0.5012, 0.0001], ["Si", 0.6726, 0.8382, 0.9991], ["Si", 0.4998, 0.9972, 0.0009], ["Si", 0.6663, 0.3376, 0.9981], ["Si", 0.8357, 0.6708, 0.0], ["Si", 0.837, 0.1745, 0.9995], ["C", 0.167, 0.6674, 0.0147], ["C", 0.3363, 0.0004, 0.015], ["C", 0.1704, 0.1683, 0.014], ["C", 0.3337, 0.5007, 0.0153], ["C", 0.5026, 0.8323, 0.0138], ["C", 0.5022, 0.3368, 0.014], ["C", 0.6676, 0.6693, 0.0132], ["C", 0.8376, 0.0049, 0.0129], ["C", 0.6667, 0.1695, 0.0128], ["C", 0.8328, 0.5018, 0.0131], ["C", 0.003, 0.8368, 0.0134], ["C", 0.0028, 0.3376, 0.014], ["Si", 0.1664, 0.6665, 0.0559], ["Si", 0.3339, 0.9998, 0.0561], ["Si", 0.167, 0.1666, 0.0558], ["Si", 0.3333, 0.4999, 0.0563], ["Si", 0.5006, 0.8329, 0.0556], ["Si", 0.5009, 0.3342, 0.0556], ["Si", 0.6665, 0.6671, 0.0553], ["Si", 0.8341, 0.0007, 0.0552], ["Si", 0.6666, 0.1676, 0.0551], ["Si", 0.8328, 0.4999, 0.0552], ["Si", 0.0005, 0.834, 0.0553], ["Si", 0.0005, 0.3343, 0.0556], ["C", 0.1667, 0.5, 0.0695], ["C", 0.3333, 0.8333, 0.0695], ["C", 0.1667, 1.0, 0.0695], ["C", 0.3333, 0.3333, 0.0695], ["C", 0.5, 0.6667, 0.0695], ["C", 0.5, 0.1667, 0.0695], ["C", 0.6667, 0.5, 0.0695], ["C", 0.8333, 0.8333, 0.0695], ["C", 0.6667, 1.0, 0.0695], ["C", 0.8333, 0.3333, 0.0695], ["C", 0.0, 0.6667, 0.0695], ["C", 0.0, 0.1667, 0.0695], ["Si", 0.1667, 0.5, 0.1114], ["Si", 0.3333, 0.8333, 0.1114], ["Si", 0.1667, 1.0, 0.1114], ["Si", 0.3333, 0.3333, 0.1114], ["Si", 0.5, 0.6667, 0.1114], ["Si", 0.5, 0.1667, 0.1114], ["Si", 0.6667, 0.5, 0.1114], ["Si", 0.8333, 0.8333, 0.1114], ["Si", 0.6667, 1.0, 0.1114], ["Si", 0.8333, 0.3333, 0.1114], ["Si", 0.0, 0.6667, 0.1114], ["Si", 0.0, 0.1667, 0.1114], ["C", 0.1667, 0.6667, 0.1254], ["C", 0.3333, 0.0, 0.1254], ["C", 0.1667, 0.1667, 0.1254], ["C", 0.3333, 0.5, 0.1254], ["C", 0.5, 0.8333, 0.1254], ["C", 0.5, 0.3333, 0.1254], ["C", 0.6667, 0.6667, 0.1254], ["C", 0.8333, 0.0, 0.1254], ["C", 0.6667, 0.1667, 0.1254], ["C", 0.8333, 0.5, 0.1254], ["C", 0.0, 0.8333, 0.1254], ["C", 0.0, 0.3333, 0.1254], ["Si", 0.1667, 0.6667, 0.1672], ["Si", 0.3333, 0.0, 0.1672], ["Si", 0.1667, 0.1667, 0.1672], ["Si", 0.3333, 0.5, 0.1672], ["Si", 0.5, 0.8333, 0.1672], ["Si", 0.5, 0.3333, 0.1672], ["Si", 0.6667, 0.6667, 0.1672], ["Si", 0.8333, 0.0, 0.1672], ["Si", 0.6667, 0.1667, 0.1672], ["Si", 0.8333, 0.5, 0.1672], ["Si", 0.0, 0.8333, 0.1672], ["Si", 0.0, 0.3333, 0.1672], ["C", 1.0, 0.5, 0.181], ["C", 0.1667, 0.8333, 0.181], ["C", 0.0, 0.0, 0.181], ["C", 0.1667, 0.3333, 0.181], ["C", 0.3333, 0.6667, 0.181], ["C", 0.3333, 0.1667, 0.181], ["C", 0.5, 0.5, 0.181], ["C", 0.6667, 0.8333, 0.181], ["C", 0.5, 1.0, 0.181], ["C", 0.6667, 0.3333, 0.181], ["C", 0.8333, 0.6667, 0.181], ["C", 0.8333, 0.1667, 0.181], ["Si", 1.0, 0.5, 0.2229], ["Si", 0.1667, 0.8333, 0.2229], ["Si", 0.0, 0.0, 0.2229], ["Si", 0.1667, 0.3333, 0.2229], ["Si", 0.3333, 0.6667, 0.2229], ["Si", 0.3333, 0.1667, 0.2229], ["Si", 0.5, 0.5, 0.2229], ["Si", 0.6667, 0.8333, 0.2229], ["Si", 0.5, 1.0, 0.2229], ["Si", 0.6667, 0.3333, 0.2229], ["Si", 0.8333, 0.6667, 0.2229], ["Si", 0.8333, 0.1667, 0.2229], ["C", 0.1667, 0.6667, 0.2368], ["C", 0.3333, 0.0, 0.2368], ["C", 0.1667, 0.1667, 0.2368], ["C", 0.3333, 0.5, 0.2368], ["C", 0.5, 0.8333, 0.2368], ["C", 0.5, 0.3333, 0.2368], ["C", 0.6667, 0.6667, 0.2368], ["C", 0.8333, 0.0, 0.2368], ["C", 0.6667, 0.1667, 0.2368], ["C", 0.8333, 0.5, 0.2368], ["C", 0.0, 0.8333, 0.2368], ["C", 0.0, 0.3333, 0.2368], ["H", 0.1667, 0.6667, 0.2605], ["H", 0.3333, 0.0, 0.2605], ["H", 0.1667, 0.1667, 0.2605], ["H", 0.3333, 0.5, 0.2605], ["H", 0.5, 0.8333, 0.2605], ["H", 0.5, 0.3333, 0.2605], ["H", 0.6667, 0.6667, 0.2605], ["H", 0.8333, 0.0, 0.2605], ["H", 0.6667, 0.1667, 0.2605], ["H", 0.8333, 0.5, 0.2605], ["H", 0.0, 0.8333, 0.2605], ["H", 0.0, 0.3333, 0.2605], ["Y", 0.4994, 0.8216, 0.674], ["O", 0.4551, 0.1215, 0.7299], ["Y", 0.3676, 0.6023, 0.7458], ["O", 0.9434, 0.9484, 0.9035], ["O", 0.6495, 0.0884, 0.8036], ["O", 0.0893, 0.2782, 0.9095], ["Sm", 0.4302, 0.862, 0.8048], ["O", 0.8151, 0.8149, 0.7932], ["O", 0.4919, 0.4948, 0.6418], ["O", 0.6687, 0.2939, 0.8539], ["Sm", 0.1613, 0.5764, 0.6743], ["Y", 0.8762, 0.5391, 0.8591], ["O", 0.8603, 0.0751, 0.8548], ["O", 0.844, 0.1872, 0.9639], ["Sm", 0.7963, 0.8067, 0.8697], ["Sm", 0.2271, 0.2516, 0.681], ["O", 0.1243, 0.7249, 0.7045], ["O", 0.6117, 0.8217, 0.834], ["O", 0.5153, 0.359, 0.7952], ["Y", 0.1453, 0.4885, 0.9369], ["O", 0.0607, 0.2434, 0.8007], ["Y", 0.4813, 0.3523, 0.8603], ["O", 0.8358, 0.679, 0.9637], ["Sm", 0.543, 0.3664, 0.7396], ["O", 0.2824, 0.3427, 0.7483], ["O", 0.486, 0.9897, 0.6435], ["Sm", 0.8297, 0.0286, 0.8053], ["O", 0.0163, 0.0148, 0.962], ["O", 0.4631, 0.349, 0.693], ["O", 0.001, 0.5103, 0.9636], ["Y", 0.6974, 0.3182, 0.8026], ["O", 0.407, 0.8573, 0.7531], ["O", 0.6752, 0.562, 0.8462], ["O", 0.6824, 0.8514, 0.962], ["O", 0.0296, 0.1336, 0.7069], ["O", 0.9773, 0.7599, 0.7499], ["O", 0.5903, 0.6101, 0.752], ["Y", 0.0129, 0.7809, 0.7987], ["O", 0.9887, 0.7897, 0.8477], ["O", 0.9783, 0.4828, 0.6412], ["Y", 0.8534, 0.0486, 0.9331], ["O", 0.5878, 0.7057, 0.8999], ["O", 0.167, 0.8069, 0.6418], ["O", 0.2584, 0.0225, 0.9091], ["O", 0.2917, 0.6678, 0.906], ["O", 0.011, 0.0044, 0.6447], ["Sm", 0.6538, 0.5379, 0.9327], ["O", 0.2691, 0.1582, 0.8443], ["O", 0.7311, 0.315, 0.7554], ["O", 0.2327, 0.0345, 0.6897], ["O", 0.6649, 0.8322, 0.644], ["Y", 0.7923, 0.8192, 0.7413], ["O", 0.6453, 0.8757, 0.7131], ["Sm", 0.1254, 0.514, 0.8081], ["Y", 0.6272, 0.0593, 0.7402], ["O", 0.3794, 0.6297, 0.7961], ["O", 0.1784, 0.3376, 0.9651], ["O", 0.1657, 0.3455, 0.6435], ["Sm", 0.4145, 0.6734, 0.8675], ["Y", 0.0353, 0.8343, 0.6736], ["Y", 0.4879, 0.8031, 0.936], ["Sm", 0.4722, 0.146, 0.6786], ["O", 0.3622, 0.618, 0.6985], ["Sm", 0.0255, 0.827, 0.9334], ["Y", 0.6542, 0.0769, 0.8624], ["Y", 0.2392, 0.9208, 0.7369], ["O", 0.4946, 0.9819, 0.9645], ["O", 0.8408, 0.6658, 0.6425], ["O", 0.9039, 0.5289, 0.8037], ["O", 0.6368, 0.0288, 0.909], ["Sm", 0.2254, 0.9444, 0.8633], ["O", 0.655, 0.342, 0.9611], ["O", 0.829, 0.7881, 0.6947], ["O", 0.1809, 0.8363, 0.9649], ["O", 0.425, 0.9243, 0.8547], ["O", 0.1205, 0.5003, 0.7579], ["O", 0.8331, 0.059, 0.7554], ["O", 0.3488, 0.1624, 0.9655], ["Sm", 0.2641, 0.2182, 0.795], ["O", 0.0233, 0.4376, 0.8541], ["O", 0.4682, 0.3299, 0.9076], ["O", 0.8356, 0.1664, 0.6429], ["Sm", 0.089, 0.2676, 0.8616], ["O", 0.6624, 0.1122, 0.6925], ["Y", 0.041, 0.2678, 0.7445], ["Sm", 0.5889, 0.6192, 0.8051], ["Sm", 0.5069, 0.1441, 0.9333], ["O", 0.325, 0.6519, 0.9655], ["O", 0.7534, 0.4623, 0.7028], ["Sm", 0.9393, 0.5355, 0.7374], ["O", 0.4856, 0.4994, 0.9641], ["O", 0.6472, 0.3273, 0.6433], ["O", 0.9955, 0.3887, 0.7046], ["O", 0.1998, 0.9973, 0.7804], ["O", 0.3419, 0.6753, 0.6408], ["O", 0.1955, 0.7499, 0.8151], ["Sm", 0.8361, 0.0102, 0.6783], ["Y", 0.8183, 0.3265, 0.6731], ["O", 0.3399, 0.4499, 0.8489], ["Y", 0.6611, 0.5652, 0.6739], ["Y", 0.2457, 0.2247, 0.9337], ["O", 0.8577, 0.6334, 0.8999]]}, "definitions": "The barrier for holes is the channel's valence edge less the insulator's, and that for electrons is the insulator's conduction edge less the channel's. By our own rule, the glass's valence edge passes over one filled level for every 20 anions, which in oxides usually puts it 0.2 to 0.7 eV under the highest, and with nitrogen can put it further. Its conduction edge passes over up to as many empty levels that are spread over fewer than ten atoms.", "notes_on_the_results": {"caveats": ["Half or more of this design's stacks partly crystallised, so its mean barriers aren't those of a wholly amorphous insulator."]}, "run_times": ["r²SCAN and HSE06 on the channel's crystal in our DFT code (8 atoms): 8 s on 16 vCPUs (Intel Xeon).", "melt, quench and vibrations of the glass with PET-MAD, 6 runs (95 atoms): 977 to 1,296 s each on 4 vCPUs (AMD EPYC, Intel Xeon).", "r²SCAN relaxation of the glass in our DFT code, 6 runs (95 atoms): 99 to 874 s each on 16 vCPUs (AMD EPYC, Intel Xeon).", "levels of the glass in our DFT code, once with HSE06 and twice with dielectric-dependent PBE0, 6 runs (95 atoms): 330 to 660 s each on 16 vCPUs (Intel Xeon).", "melt and quench of the insulator on the channel with PET-MAD, 10 runs (270 atoms): 1,157 to 1,485 s each on 16 vCPUs (AMD EPYC).", "r²SCAN relaxation of the stack in our DFT code, 10 runs (366 atoms): 312 to 832 s each on 16 vCPUs (Intel Xeon)."]}